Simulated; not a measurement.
{"formula": "CaPt2Ge", "space_group": "Cmcm", "property": "electric field gradients and quadrupole couplings", "method": {"name": "r²SCAN", "program": "dft", "known_error": "These runs use's own PAW data, which differ from the ground state's."}, "notes": ["The gradients are for atoms at rest. Vzz is the tensor's principal value of largest size. A coupling is the size of eQVzz/h, for the isotope's tabulated quadrupole moment Q (Stone, IAEA, INDC(NDS)-0833, 2021).", "Spin–orbit coupling is left out, which can move the gradients at and beside Pt. In our tests it moved some heavy elements' by next to nothing, and Bi's in Bi₂Se₃ by over half.", "We haven't compared a gradient at Pt with measurement, so the known error doesn't cover it."], "caution": "Some of these results are doubtful; see the notes after them.", "values": {"sites": {"Ca": {"Vzz_1e21_V_per_m2": -1.74, "asymmetry": 0.26, "isotope": "43Ca", "quadrupole_coupling_size_MHz": 1.72, "highest_NQR_line_MHz": 0.366}, "Pt": {"Vzz_1e21_V_per_m2": 14.9, "asymmetry": 0.9, "Vzz_axis": "along a"}, "Ge": {"Vzz_1e21_V_per_m2": 3.89, "asymmetry": 0.38, "isotope": "73Ge", "quadrupole_coupling_size_MHz": 18.4, "highest_NQR_line_MHz": 3.04}}}, "structure": {"cell": {"a": 3.955, "b": 10.314, "c": 7.128}, "sites": [["Ca", "4c", 0, 0.0519, 0.25], ["Pt", "8f", 0, 0.3584, 0.0526], ["Ge", "4c", 0, 0.7675, 0.25]], "relaxed_in": "r²SCAN", "starting_structure": "a calculated one from the Alexandria database"}, "ground_state": {"method": "r²SCAN", "program": "dft", "energy_above_hull_meV_per_atom": 90, "magnetic_order": "none"}, "notes_on_the_results": {"notes": ["By Löwdin's projections in the DFT code, Pt's d orbitals hold 9.07 electrons, and dxy + dx²−y² − (dxz + dyz)/2 − dz² is −0.04, with z along the axis of Vzz. These counts move charge from anions to cations, so they compare only between sites with like neighbours, and to about 0.03 electron. A positive imbalance makes Vzz more positive, but uneven p orbitals, which aren't counted, often outweigh it.", "The gradient at Pt is what is left of large parts that cancel.", "At Ca and Ge, a coarser mesh of k-points may change the gradient by up to a quarter, or by 0.04 × 10²¹ V/m² where it is small.", "Where the asymmetry is near 1, Vzz's sign and axis say little."]}, "run_times": {"this_property": ["r²SCAN single point with electric field gradients (8 atoms, 2,688 k-points): 2.5 min on 4 vCPUs (Intel Xeon).", "r²SCAN single point with electric field gradients on a coarser k-mesh as a check (8 atoms, 1,344 k-points): 87 s on 4 vCPUs (Intel Xeon).", "r²SCAN single point (8 atoms, 600 k-points): 23 s on 4 vCPUs (AMD EPYC).", "Together these used 17 vCPU-minutes."]}}